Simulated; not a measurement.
{"material": "TiN", "space_group": "Fm-3m (225)", "method": "Plane-wave PAW DFT in our DFT code, on a perfect, fully ordered crystal, which may really be disordered, or stable only at another pressure or temperature. The main method, r²SCAN, relaxed it at 0 K within its space group, and searched its primitive cell for a lower electronic or magnetic state. Its Fermi surface is in r²SCAN, PBEsol, LAK (the meta-GGA of Lebeda, Aschebrock and Kümmel) and HSE06, all from that structure and any moments, with no further search. Spin–orbit coupling is left out unless it's named. The interpolated bands were cut into sheets at a row of energies, for a thermal mean at 295 K, and Chambers's formula was summed over the electrons' semiclassical orbits on them, without magnetic breakdown. Except in any section on phonons, the scattering isn't calculated. Every state is assumed to have either the same mean free path λ or the same relaxation time, whose size then cancels from the weak-field Hall coefficient.", "definitions": "The Hall tensor R is that of E = (R B) × J, and is negative for electrons. Its mean is a third of its trace. The Hall density is 1/|eR|, from that mean, and counts the carriers only for a single round pocket. ρλ is the resistivity times an equal path, and its mean is that of the mean conductivity. The Hall mobility is the size of the mean R over the mean resistivity, so in an anisotropic metal it mixes directions. It's left out where the anisotropy is extreme, or puts it above the mobility for every choice of axes. The ballistic conductance is per area of the named plane. x lies along a, y in the plane of a and b, and z at right angles to both.", "tests": "Our tests, as shares of a Hall tensor's largest component (or of 0.5e-10 m³/C, if that is more), for assumed scattering: in the main method, finer meshes and sheets moved about 4,000 metals' tensors at 0 K by a median 0.3%, about one in 100 by over 10%, and the worst by 56%. Our own sum over the triangles stands in for the orbits where the usual sheets failed, where ρλ differs over tenfold between directions, or where the tensors at 0 and 295 K lie very far apart. In PBEsol, VASP with BoltzTraP2 repeated 131 cells of up to 8 atoms within a median 2.5% for equal paths and 5% for equal times, though a tenth were over about 20% off, and the worst 73%. The finer settings moved the mean transverse magnetoresistance at 100 T nm by a median 0.3% of itself and up to 20%, where it's over 0.001%. HSE06's k-mesh is twice as coarse as the others', and neither it nor the phonons' meshes were tested.", "lab_check": "Our Hall coefficients missed their lab check, which was fixed beforehand for equal paths. In 15 nonmagnetic compounds at room temperature, two of them silicides and none an aluminide, the main method's differed from the measured ones by a median 59%, with one sign wrong, and 5 of 14 elements' signs were wrong too. For equal times the compounds' differed by 57%, with no sign wrong. With the phonons' own scattering they differed by 39%, with no sign wrong, in the 14 that gave a value. Most of the measurements are of films or were read off figures, and three doubtful ones were left out. Other studies of three of our worst misses, which we looked for only afterwards, differ from those used by up to tenfold and lie nearer to ours, so these figures may overstate our errors up to twofold.", "series": ["Wiring metals, liners' compounds and the leading candidates: Hall coefficients", "The N–Ti system: Hall coefficients", "Crystals in Fm-3m with 1 N and 1 X in the primitive cell: Hall coefficients"], "with_the_phonons'_scattering": {"method": "The linearised Boltzmann equation was solved at 295 K, at each functional's own 0 K lattice and without spin–orbit coupling, with harmonic phonons and their couplings from density-functional perturbation theory. It leaves out thermal expansion, anharmonicity, defects and all other scattering. The mean free path is ρλ over the resistivity, averaged over three axes.", "by_method": {"r²SCAN": {"Hall_coefficient_1e-10_m3_C": -0.938, "resistivity_uohm_cm": 16.4, "mean_free_path_nm": 3.67, "Hall_mobility_cm2_V_s": 5.7, "cell_lengths_A": [4.232, 4.232, 4.232]}, "PBEsol": {"Hall_coefficient_1e-10_m3_C": -0.919, "resistivity_uohm_cm": 13.7, "mean_free_path_nm": 4.34, "Hall_mobility_cm2_V_s": 6.7, "cell_lengths_A": [4.204, 4.204, 4.204]}, "RPBE": {"Hall_coefficient_1e-10_m3_C": -0.968, "resistivity_uohm_cm": 18.0, "mean_free_path_nm": 3.4, "Hall_mobility_cm2_V_s": 5.4, "cell_lengths_A": [4.274, 4.274, 4.274]}}, "the_resistivity's_lab_check": "This method missed its lab check. At room temperature the main method differed from the measured phonon-limited resistivities of 10 compounds by a factor of 1.6 on average (7 too low). Studies of one compound can differ by 70%. It differed from 16 less certain values, most of which include defects' resistance, by a factor of 1.9 on average (15 too low)."}, "Hall_coefficient_at_295_K_for_assumed_scattering_1e-10_m3_C": {"r²SCAN": {"equal_mean_free_paths": -0.873, "equal_relaxation_times": -0.942}, "PBEsol": {"equal_mean_free_paths": -0.874, "equal_relaxation_times": -0.941}, "LAK": {"equal_mean_free_paths": -0.873, "equal_relaxation_times": -0.943}, "HSE06": {"equal_mean_free_paths": -0.873, "equal_relaxation_times": -0.94}}, "its_mean_for_equal_paths": {"sign": "All 4 methods with a value have it negative, though they share that assumption.", "range_across_methods_1e-10_m3_C": 0.001, "as_percent_of_their_mean_size": 0.12}, "from_that_mean": {"r²SCAN": {"sign": "as of electrons", "Hall_density_1e22_per_cm3": 7.15, "Hall_density_per_atom": 0.677, "Hall_mobility_for_each_nm_of_path_cm2_V_s": 1.45}, "PBEsol": {"sign": "as of electrons", "Hall_density_1e22_per_cm3": 7.14, "Hall_density_per_atom": 0.677, "Hall_mobility_for_each_nm_of_path_cm2_V_s": 1.45}, "LAK": {"sign": "as of electrons", "Hall_density_1e22_per_cm3": 7.15, "Hall_density_per_atom": 0.678, "Hall_mobility_for_each_nm_of_path_cm2_V_s": 1.45}, "HSE06": {"sign": "as of electrons", "Hall_density_1e22_per_cm3": 7.15, "Hall_density_per_atom": 0.677, "Hall_mobility_for_each_nm_of_path_cm2_V_s": 1.46}}, "by_band_in_r²SCAN_for_equal_paths": {"about": "The bands near the Fermi level, upwards in energy, but for those with next to no part. Two that a screw axis sticks together on a face of the zone count as one.", "bands": [{"percent_of_the_conductivity": 88.8, "part_of_the_mean_Hall_coefficient_1e-10_m3_C": -0.554}, {"percent_of_the_conductivity": 6.8, "part_of_the_mean_Hall_coefficient_1e-10_m3_C": -0.181}, {"percent_of_the_conductivity": 4.4, "part_of_the_mean_Hall_coefficient_1e-10_m3_C": -0.138}]}, "magnetoresistance": {"about": "The rise of the resistivity in a field, in % and to no finer than 0.001, for equal paths. It depends only on the field times the path. A mean is over fields and currents along x, y and z. These values have no lab check.", "transverse_mean": {"r²SCAN": {"100 T nm": 0.24, "1000 T nm": 7.8}, "PBEsol": {"100 T nm": 0.24, "1000 T nm": 8.0}, "LAK": {"100 T nm": 0.24, "1000 T nm": 7.8}, "HSE06": {"100 T nm": 0.26, "1000 T nm": 7.8}}, "longitudinal_mean": {"r²SCAN": {"100 T nm": 0.099, "1000 T nm": 2.0}, "PBEsol": {"100 T nm": 0.1, "1000 T nm": 2.1}, "LAK": {"100 T nm": 0.1, "1000 T nm": 2.0}, "HSE06": {"100 T nm": 0.11, "1000 T nm": 2.1}}}, "Fermi_surface": {"r²SCAN": {"rho_lambda_1e-16_ohm_m2": 6.01, "mean_speed_1e5_m_s": 7.58, "ballistic_conductance_1e15_S_m2": {"(001)": 1.13, "(110)": 1.26, "(111)": 1.32}}, "PBEsol": {"rho_lambda_1e-16_ohm_m2": 6.02, "mean_speed_1e5_m_s": 7.45, "ballistic_conductance_1e15_S_m2": {"(001)": 1.12, "(110)": 1.26, "(111)": 1.32}}, "LAK": {"rho_lambda_1e-16_ohm_m2": 6.0, "mean_speed_1e5_m_s": 7.66, "ballistic_conductance_1e15_S_m2": {"(001)": 1.13, "(110)": 1.26, "(111)": 1.32}}, "HSE06": {"rho_lambda_1e-16_ohm_m2": 5.98, "mean_speed_1e5_m_s": 9.33, "ballistic_conductance_1e15_S_m2": {"(001)": 1.14, "(110)": 1.27, "(111)": 1.32}}}, "at_0_K": {"Hall_coefficient_1e-10_m3_C": {"r²SCAN": {"equal_mean_free_paths": -0.873, "equal_relaxation_times": -0.942}}, "largest_change_of_a_component_with_finer_meshes_and_sheets_in_r²SCAN": {"equal_mean_free_paths": {"1e-10_m3_C": 0.001, "percent_of_the_largest_component": 0.1}, "equal_relaxation_times": {"1e-10_m3_C": 0.0, "percent_of_the_largest_component": 0.1}}}, "second_code": {"method": "VASP 6.6.1's PBEsol bands on the same structure, interpolated by BoltzTraP2 and summed at 295 K by our own code. That interpolation converges slowly where bands cross, so its values on a coarser mesh are given too.", "Hall_coefficient_1e-10_m3_C_from_7590_distinct_k_points": {"equal_mean_free_paths": -0.873, "equal_relaxation_times": -0.939}, "Hall_coefficient_1e-10_m3_C_from_3281_distinct_k_points": {"equal_mean_free_paths": -0.873, "equal_relaxation_times": -0.939}, "largest_difference_from_dft's_PBEsol_as_percent_of_its_largest_component": {"equal_mean_free_paths": 0.1, "equal_relaxation_times": 0.2}}, "copper_calculated_likewise": {"Hall_coefficient_at_295_K_1e-10_m3_C": {"with_the_phonons'_scattering": {"r²SCAN": -0.399, "PBEsol": -0.389, "RPBE": -0.477}, "equal_mean_free_paths": {"r²SCAN": -0.357, "PBEsol": -0.358, "LAK": -0.35, "HSE06": -0.375}, "equal_relaxation_times": {"r²SCAN": -0.452, "PBEsol": -0.453, "LAK": -0.444, "HSE06": -0.472}}, "transverse_magnetoresistance_at_100_T_nm_percent": {"r²SCAN": 0.027, "PBEsol": 0.027, "LAK": 0.027, "HSE06": 0.028}}, "structure_in_r²SCAN": {"conventional_cell": {"lengths_A": [4.2322, 4.2322, 4.2322], "angles_deg": [90.0, 90.0, 90.0]}, "primitive_vectors_A": [[0.0, 2.1161, 2.1161], [2.1161, 0.0, 2.1161], [2.1161, 2.1161, 0.0]], "fractional_sites": [["Ti", 0.0, 0.0, 0.0], ["N", 0.5, 0.5, 0.5]]}, "run_times": ["r²SCAN relaxation of the crystal, with a search for lower electronic states, in our DFT code (2 atoms): 21 s on 16 vCPUs (AMD EPYC).", "r²SCAN Fermi sheets at 295 K, with their orbits in a magnetic field, in our DFT code (2 atoms): 169 s on 16 vCPUs (Intel Xeon).", "r²SCAN Fermi sheets at 0 K, with their orbits in a magnetic field, in our DFT code, 2 runs (2 atoms): 49 to 140 s each on 16 vCPUs (Intel Xeon).", "PBEsol Fermi sheets at 295 K, with their orbits in a magnetic field, in our DFT code (2 atoms): 531 s on 16 vCPUs (Intel Xeon).", "LAK Fermi sheets at 295 K, with their orbits in a magnetic field, in our DFT code (2 atoms): 37 s on 16 vCPUs (AMD EPYC).", "HSE06 Fermi sheets at 295 K, with their orbits in a magnetic field, in our DFT code (2 atoms): 40 s on 16 vCPUs (AMD EPYC).", "r²SCAN phonons and their Hall coefficient, in our DFT code (2 atoms): 319 s on 32 vCPUs (Intel Xeon).", "PBEsol relaxation of the crystal, with a search for lower electronic states, in our DFT code (2 atoms): 11 s on 32 vCPUs (AMD EPYC).", "PBEsol phonons and their Hall coefficient, in our DFT code (2 atoms): 616 s on 32 vCPUs (Intel Xeon).", "RPBE relaxation of the crystal, with a search for lower electronic states, in our DFT code (2 atoms): 11 s on 32 vCPUs (AMD EPYC).", "RPBE phonons and their Hall coefficient, in our DFT code (2 atoms): 203 s on 32 vCPUs (Intel Xeon)."]}